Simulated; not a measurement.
{"formula": "Fr2RbAsF6", "space_group": "Fm-3m", "property": "spin–orbit splittings at the band edges", "method": {"name": "r²SCAN with spin–orbit coupling", "program": "dft", "known_error": "In our tests on 11 semiconductors with no atom heavier than tellurium, r²SCAN's split-off energies were typically 5% under the measured ones (in Carrier and Wei, arXiv:cond-mat/0403409), while its gaps are usually too narrow, and its spin splittings have had only one test against measurement (Sakano et al., arXiv:1205.3005)."}, "notes": ["The bands, and so the gap, were made self-consistent with spin–orbit coupling, with no atom moved.", "The crystal has an inversion, which with time reversal keeps every level twofold, so no band's spins are split.", "Coordinates of k are in the reciprocal axes of the conventional cell.", "The remaining notes are on the crystal's structure and ground state.", "Nearly all the compounds of Fr from which the hull is built are copies of like elements' compounds, so a missing competing phase is likelier than usual.", "The gap of a halide in r²SCAN is typically 25 to 35% too narrow, by our tests."], "structure": {"cell": {"a": 9.499}, "sites": [["Fr", "8c", 0.25, 0.25, 0.25], ["Rb", "4a", 0, 0, 0], ["As", "4b", 0.5, 0.5, 0.5], ["F", "24e", 0.283, 0, 0]], "relaxed_in": "r²SCAN", "starting_structure": "a guess, made by putting other elements into another crystal's structure, with its cell estimated from like compounds, by learned potentials and a fit to DFT's volumes"}, "values": {"r²SCAN_gap_without_the_coupling_eV": 4.84, "r²SCAN_gap_with_the_coupling_eV": 4.82, "valence_top_at": "L", "conduction_bottom_at": "near k = (0.41, 0, 0)", "valence_spin_splitting_meV": 0, "valence_spin_splitting_coefficient_α_eV_Å": 0, "conduction_spin_splitting_meV": 0, "conduction_spin_splitting_coefficient_α_eV_Å": 0}, "ground_state": {"method": "r²SCAN", "program": "dft", "energy_above_hull_meV_per_atom": 34, "magnetic_order": "none"}, "notes_on_the_results": {"notes": ["Without the coupling, neither edge is a threefold level that lies clear of the other bands, so no split-off energy is given."]}, "run_times": {"this_property": ["r²SCAN+SOC single point with band energies (10 atoms, 4×4×4 k-mesh, with a search for the band edges over many further k-points): 62 s on 16 vCPUs (AMD EPYC)."]}}